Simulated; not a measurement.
{"formula": "Fe5B6", "space_group": "Cmmm", "property": "surface energy and work function", "of": {"face": "(0 1 0)", "termination": "half a plane of Fe, with B at 0.86 Å beneath it as cut"}, "method": {"name": "r²SCAN on a slab", "program": "dft", "known_error": "In our r²SCAN tests on four faces of Fe and Ni, work functions were 0.25 to 1.0 eV too low, and Fe's mean surface energy matched measurement; other magnets' are untested."}, "notes": ["The slab was started in the crystal's magnetic order, and no other was tried at the face.", "The surface stress is rough: in our test on one face of a metal, it went from 0.8 to 1.9 N/m with the mesh and the thickness.", "The moments are sizes, for each element's outermost atoms, however deep those lie. Each is within a sphere whose radius is about 0.4 of its atom's shortest bond, so a change in that bond at the face changes the value by that alone.", "The cut leaves half of one plane on each side, and a face that ends in a whole plane can have very different values.", "The cut breaks 70.5 Fe–B (2.23 to 2.33 Å), 35.3 Fe–Fe (2.80 to 2.90 Å) and 11.8 B–B (1.71 Å) bonds per nm², for the two new faces together.", "The slab is bare and stoichiometric. A learned potential (PET-OMat) chose its cut and starting positions, from which r²SCAN relaxed it. A reconstruction may have been missed, and no other thickness was tried.", "The remaining notes are on the crystal's structure and ground state.", "r²SCAN puts the magnetic metals Cr, Fe and Co too low in energy beside many of their compounds, so one that has been made can seem unstable, most of all where that element is among its competing phases.", "r²SCAN can give a metal moments that are too large, or that the real one lacks, and can choose the wrong order."], "values": {"surface_energy_J_per_m2": 2.19, "work_function_eV": 4.77, "tensile_surface_stress_averaged_over_directions_N_per_m": 2.6, "outer_atoms_move_out_from_slab_middle_A": {"Fe": -0.33}, "moment_within_spheres_of_topmost_atoms_μB": {"Fe": 2.19}, "their_moment_within_spheres_in_the_crystal_μB": {"Fe": 1.85}}, "structure": {"cell": {"a": 2.931, "b": 20.336, "c": 2.904}, "sites": [["Fe", "2a", 0, 0, 0], ["Fe", "4i", 0, 0.3828, 0], ["Fe", "4j", 0, 0.1964, 0.5], ["B", "4i", 0, 0.275, 0], ["B", "4j", 0, 0.0898, 0.5], ["B", "4j", 0, 0.4579, 0.5]], "relaxed_in": "r²SCAN", "starting_structure": "a calculated one from the Alexandria database", "slab": {"atoms": 44, "thickness_A": 20.3, "surface_cell": {"a": 2.93, "b": 5.81, "gamma": 90.0}}}, "ground_state": {"method": "r²SCAN", "program": "dft", "energy_above_hull_meV_per_atom": 54, "magnetic_order": "ferromagnetic"}, "notes_on_the_results": {"notes": ["Another cut of this face gives 2.3 J/m², as the mean of its two sides."]}, "run_times": {"this_property": ["The learned potential PET-OMat, first guess at the structure, which DFT may not use (11 atoms): 16 s on 4 vCPUs (AMD EPYC).", "The learned potential PET-OMat, screening and relaxations of candidate slabs, 4 runs: from 49 s (at most 157 atoms, 1 face) to 3.2 min (at most 96 atoms, 14 faces) on 16 vCPUs, summing to 6.2 min.", "r²SCAN relaxation in a fixed cell (66 atoms, 36 k-points, spin-polarised, cell with vacuum, 6 steps): 3.0 min on 16 vCPUs (Intel Xeon).", "r²SCAN single point (66 atoms, 84 k-points, spin-polarised, cell with vacuum): 8 s on one H100 GPU.", "r²SCAN single point (11 atoms, 2,772 k-points, spin-polarised): 58 s on 16 vCPUs (AMD EPYC).", "r²SCAN relaxation in a fixed cell, 4 runs (spin-polarised, cell with vacuum): from 84 s (44 atoms, 91 k-points, 7 steps) to 5.1 min (88 atoms, 28 k-points, 6 steps) on 16 vCPUs (AMD EPYC), summing to 9.7 min.", "r²SCAN single point, 8 runs (spin-polarised): from 35 s (11 atoms, 2,622 k-points) to 4.8 min (88 atoms, 60 k-points, cell with vacuum) on 16 vCPUs (AMD EPYC), summing to 14 min.", "Together these used 9.0 vCPU-hours and 8 s of an H100.", "These runs were for 5 cuts of its faces together."]}}